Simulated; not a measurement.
{"formula": "HfTiMnRh", "space_group": "F-43m", "property": "optical response and colour of a metal", "method": {"name": "r²SCAN", "program": "dft", "known_error": "In our tests on 21 metals, its reflectance near 633 nm missed the measured one by 4 percentage points in the median, but by 19 to 28 in copper, TiN and AuAl₂, and in an earlier test by 38 in VN."}, "notes": ["The spectrum is that of independent particles, without local fields or spin–orbit coupling. The free electrons' damping isn't calculated, but taken as 0.1 eV. The transitions between bands are smeared by 0.1 eV, and their lifetimes, which would smooth peaks and dips, are left out.", "A reflectance is a flat surface's at normal incidence, and the colour is that of its mirror reflection in daylight. They and ε are means over polarisations. The film is free-standing and has that mean ε, and the sunlight is AM1.5G. The sphere is far smaller than the wavelength, and a value for a range is a mean over photon energy.", "The lowest plasmon is taken as the first energy at which ε₁ rises through zero with an ε₂ under 2, or under 5 if that zero is sharp. The strongest peak of energy loss can lie far higher. Over 8 eV ε₁ often grazes zero, so the plasmon can be many eV wide, and another zero could have counted. Its energy hasn't been tested against measurement."], "structure": {"cell": {"a": 6.232}, "sites": [["Hf", "4a", 0, 0, 0], ["Ti", "4b", 0.5, 0.5, 0.5], ["Mn", "4c", 0.25, 0.25, 0.25], ["Rh", "4d", 0.75, 0.75, 0.75]], "relaxed_in": "r²SCAN", "starting_structure": "a calculated one from the Alexandria database"}, "values": {"unscreened_plasma_energy_of_free_electrons_eV": 2.53, "lowest_plasmon_eV": 10.27, "interband_onset_eV": null, "reflectance_percent": {"450 nm": 61, "550 nm": 57, "633 nm": 57, "650 nm": 57}, "permittivity_at_633_nm": {"ε1": 9.6, "ε2": 31}, "interband_ε2": {"0.5 eV": 62, "0.75 eV": 40, "1 eV": 31, "1.25 eV": 32, "1.5 eV": 35, "2 eV": 32, "3 eV": 22, "5 eV": 18}, "colour_CIELAB": {"L*": 81, "a*": 1, "b*": -3, "C*": 3}, "sunlight_absorbed_by_an_opaque_piece_percent": 41, "daylight_through_a_10_nm_film_percent": 14, "absorption_of_a_small_sphere_in_water_um2_per_um3": {"400 to 700 nm": 9.1, "700 to 1350 nm": 3.5}, "mean_interband_ε2_from_800_to_2500_nm": 38}, "ground_state": {"method": "r²SCAN", "program": "dft", "energy_above_hull_meV_per_atom": 90, "magnetic_order": "none"}, "notes_on_the_results": {"notes": ["The mean ε₁ first rises through zero at 0.49 eV, but with an ε₂ of 67 that is too damped to count as a plasmon. The lowest zero that is sharp, or has little loss, is the plasmon at 10.27 eV.", "Up to 8 eV, the mean ε₂ of the transitions between bands has a local peak of 18 at 5.0 eV. It is already over 1 at 0.3 eV, the lowest energy that is looked at, so no onset is given. A clear window, in which it stays under 1 just above the plasmon, is looked for only where the plasmon lies under 5 eV.", "Between 0.5 and 5 eV, a small sphere of it in water absorbs with its most prominent peak at 4.02 eV, where its cross-section for each volume is 49 μm² per μm³ and ε is −1.3 + 8.2i. The sphere's plasmon needs ε₁ near −3.5 and a small ε₂."]}, "run_times": {"this_property": ["r²SCAN single point with independent-particle optics (4 atoms, 1,024 k-points, 76 bands, k·p interpolation between the k-points): 46 s on 4 vCPUs (Intel Xeon)."]}}